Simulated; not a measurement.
{"formula": "BaAuP", "space_group": "P6_3/mmc", "property": "surface energy and work function", "of": {"face": "(1 0 -1 0)", "termination": "half a plane of Ba, with AuP at 1.27 Å beneath it as cut"}, "method": {"name": "r²SCAN+rVV10 on a slab", "program": "dft", "known_error": "In our r²SCAN tests, work functions were 0.2 eV too low on average and up to 0.7 (37 faces of 16 crystals), and five elements' mean surface energies within 21% of measurement; compounds' are untested."}, "notes": ["The surface stress is rough: in our test on one face of a metal, it went from 0.8 to 1.9 N/m with the mesh and the thickness.", "The cut leaves half of one plane on each side, and a face that ends in a whole plane can have very different values.", "The cut breaks 15.1 Ba–Au (3.40 Å), 15.1 Ba–P (3.40 Å) and 5.0 Au–P (2.55 Å) bonds per nm², for the two new faces together.", "The slab is bare and stoichiometric. A learned potential (PET-OMat) chose its cut and starting positions, from which r²SCAN+rVV10 relaxed it. A reconstruction may have been missed, and no other thickness was tried.", "The values leave out spin–orbit coupling."], "caution": "Some of these results are doubtful; see the notes after them.", "structure": {"cell": {"a": 4.408, "c": 9.038}, "sites": [["Ba", "2a", 0, 0, 0], ["Au", "2c", "1/3", "2/3", 0.25], ["P", "2d", "1/3", "2/3", 0.75]], "relaxed_in": "r²SCAN+rVV10", "starting_structure": "a calculated one from the Materials Project", "slab": {"atoms": 48, "thickness_A": 15.3, "surface_cell": {"a": 8.82, "b": 9.04, "gamma": 90.0}}}, "values": {"surface_energy_J_per_m2": 1.04, "work_function_eV": null, "tensile_surface_stress_averaged_over_directions_N_per_m": -0.3, "outer_atoms_move_out_from_slab_middle_A": {"Ba": -0.18}}, "ground_state": {"method": "r²SCAN+rVV10", "program": "dft", "energy_above_hull_meV_per_atom": 0, "magnetic_order": "none"}, "notes_on_the_results": {"notes": ["Those differ slightly, which adds to the error of any difference between the runs, and can by itself fail a check.", "The crystal has next to no gap, but the slab has one of 0.29 eV, and its Fermi level is taken at the middle of that. So its levels are unreliable, and aren't given as values."]}, "run_times": {"this_property": ["The learned potential PET-OMat, first guess at the structure, which DFT may not use (6 atoms): 9 s on 4 vCPUs (AMD EPYC).", "The learned potential PET-OMat, screening and relaxations of candidate slabs, 3 runs (at most 112 atoms): from 22 s (1 face) to 2.1 min (13 faces) on 16 vCPUs, summing to 3.1 min.", "r²SCAN+rVV10 relaxation in a fixed cell, 4 runs (cell with vacuum): from 40 s (24 atoms, 45 k-points, 7 steps) to 67 s (48 atoms, 20 k-points, 6 steps) on 16 vCPUs (AMD EPYC), summing to 3.4 min.", "r²SCAN+rVV10 single point, 5 runs: from 25 s (12 atoms, 832 k-points) to 73 s (48 atoms, 42 k-points, cell with vacuum) on 16 vCPUs (AMD EPYC), summing to 3.9 min.", "r²SCAN+rVV10 single point (6 atoms, 1,495 k-points): 81 s on 4 vCPUs (AMD EPYC).", "r²SCAN+rVV10 single point (24 atoms, 104 k-points, cell with vacuum): 1.8 min on 16 vCPUs (AMD EPYC).", "r²SCAN+rVV10 single point with band energies (48 atoms, 42 k-points, bands at 14 k-points, cell with vacuum): 87 s on 16 vCPUs (AMD EPYC).", "Together these used 3.7 vCPU-hours.", "These runs were for 4 cuts of its faces together."]}}